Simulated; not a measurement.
{"formula": "K2CuAuI6", "space_group": "I4/mmm", "property": "orbital make-up of the electronic states", "method": {"name": "r²SCAN+rVV10, with Löwdin's projections of the states", "program": "our DFT code", "known_error": "In our tests on 61 crystals, our DFT code and VASP agreed within 0.05 eV on a centre and 1 point on a share nine times in ten, but another choice of orbitals often changes a share by 10 to 60% of itself, and typically moves a centre by 0.1 eV, or by 0.3 for an early metal's d and 0.7 for a metal's p."}, "notes": ["Our DFT code projects the states on free atoms' orbitals, made orthogonal by Löwdin's method, and our own script averages over energy, so counts and shares are approximate.", "A shell's centre is the mean energy of the middle 80% of its filled states, over all its element's atoms, and its marks are the means around their 10% and 90% points. Its count includes its share of the bonds, so a formally empty shell has one too.", "Energies are from the valence-band top, and states are counted down to −12 eV, or −17 for K 3p and I 5p. A shell may have gaps between its marks, so its centre is a mean and needn't be a level. Weight in a distant band can pull a mark far out, and the centre too.", "The shares of the highest filled and the lowest empty state are means over any states that are degenerate with them. Those within 0.3 eV can differ, since a flatter band nearby can outweigh that state.", "The rest of the states lies in shells that aren't named, such as most elements' outer s, or in no orbital, as between the atoms. Most metals' empty p shells aren't projected on, so their neighbours' counts and shares take in part of that weight.", "These states are calculated without spin–orbit coupling, which would split Au 5d and I 5p.", "The remaining notes are on the crystal's structure and ground state.", "r²SCAN binds monovalent Cu in halides too weakly against divalent Cu and the metal, by 0.3 to 0.5 eV for each Cu atom in our tests against measurement. So it makes the real CuCl, CuBr and CuI unstable, and halides with less Cu too stable.", "r²SCAN+rVV10 puts Cu's and Ag's filled d levels too high, so such a compound's gap is typically 1 to 2 eV too narrow, and can close."], "values": {"filled_shells": {"K 3p": {"electrons_per_atom": 6.0, "centre_eV": -13.85, "lower_mark_eV": -13.9, "upper_mark_eV": -13.8}, "Cu 3d": {"electrons_per_atom": 9.7, "centre_eV": -1.9, "lower_mark_eV": -3.0, "upper_mark_eV": -0.9}, "Au 5d": {"electrons_per_atom": 9.4, "centre_eV": -4.17, "lower_mark_eV": -5.4, "upper_mark_eV": -2.0}, "I 5p": {"electrons_per_atom": 5.4, "centre_eV": -1.95, "lower_mark_eV": -4.3, "upper_mark_eV": -0.6}}, "shares_within_0.3_eV_of_the_valence_band_top_percent": {"I 5p": 67, "Cu 3d": 21, "Au 5d": 3, "the rest": 9}, "shares_within_0.3_eV_of_the_conduction_band_bottom_percent": {"I 5p": 71, "Au 5d": 17, "Cu 3d": 6, "the rest": 6}, "shares_of_the_highest_filled_state_percent": {"I 5p": 52, "Cu 3d": 31, "Au 5d": 3, "the rest": 14}, "shares_of_the_lowest_empty_state_percent": {"I 5p": 75, "Au 5d": 20, "the rest": 6}}, "structure": {"cell": {"a": 8.019, "c": 11.671}, "sites": [["K", "4d", 0, 0.5, 0.25], ["Cu", "2a", 0, 0, 0], ["Au", "2b", 0, 0, 0.5], ["I", "4e", 0, 0, 0.2132], ["I", "8h", 0.2635, 0.2635, 0]], "relaxed_in": "r²SCAN+rVV10", "starting_structure": "a calculated one from the Alexandria database"}, "ground_state": {"method": "r²SCAN+rVV10", "program": "our DFT code", "energy_above_hull_meV_per_atom": 52, "magnetic_order": "none"}, "notes_on_the_results": {"notes": ["The highest energy at which K 3p holds most of the states is −13.82 eV, and the next band begins 0.70 eV above that."]}, "run_times": {"this_property": ["Our DFT code, r²SCAN+rVV10 single point with density of states (10 atoms, 5×5×5 k-mesh, 10×10×10 k-mesh for the density of states): 63 s on 16 vCPUs (Intel Xeon)."]}}